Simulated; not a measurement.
{"formula": "BaSnF6", "space_group": "R-3", "property": "Seebeck coefficient against doping and temperature", "of": {"carriers": "holes"}, "method": {"name": "Boltzmann equation at a constant relaxation time, on HSE06's bands with spin–orbit coupling, as our own script fitted them to its levels and r²SCAN's", "program": "The DFT code and BoltzTraP2 26.3.1"}, "notes": ["BoltzTraP2 interpolated the bands from 202 k-points that symmetry leaves distinct, and misses further points near the edges by about 2 meV.", "Each mass is that of one parabolic band with as many holes and the same conductivity or Seebeck coefficient.", "The values without an axis are for grains of all orientations side by side.", "While one sign of carrier conducts, the coefficient depends on how the relaxation time changes with energy, and not on its length. The second set of values has scattering in proportion to the density of states, which in doped crystals missed measurements by more, nearly always falling short, and sometimes had the wrong sign.", "Doping only moves the Fermi level in the static crystal's bands, which is crude at 10²¹ per cm³. Phonon drag and polarons are left out, and whether the crystal can be so doped or so heated isn't calculated.", "The remaining notes are on the crystal's structure and ground state.", "The gap of a halide in r²SCAN is typically 25 to 35% too narrow, by our tests."], "caution": "Some of these results are doubtful; see the notes after them.", "structure": {"cell": {"a": 7.407, "c": 7.383}, "sites": [["Ba", "3a", 0, 0, 0], ["Sn", "3b", 0, 0, 0.5], ["F", "18f", 0.0669, 0.2346, 0.6657]], "relaxed_in": "r²SCAN", "starting_structure": "a calculated one from the Materials Project"}, "values": {"net_doping_per_cm3": [1e+18, 1e+19, 1e+20, 1e+21], "seebeck_coefficient_microvolt_per_K": {"300 K": [898, 700, 502, 303], "600 K": [939, 741, 542, 343], "900 K": [961, 762, 564, 365]}, "seebeck_coefficient_with_scattering_by_density_of_states_microvolt_per_K": {"300 K": [890, 692, 494, 296], "600 K": [961, 763, 564, 366], "900 K": [984, 786, 588, 389]}, "seebeck_coefficient_by_axis_microvolt_per_K": {"a": {"300 K": [904, 706, 508, 309], "600 K": [943, 745, 546, 347], "900 K": [961, 763, 565, 366]}, "c": {"300 K": [872, 674, 475, 277], "600 K": [918, 720, 522, 323], "900 K": [956, 758, 560, 362]}}, "conductivity_over_relaxation_time_1e18_per_ohm_m_s": {"300 K": [0.0019, 0.019, 0.19, 1.9], "600 K": [0.0016, 0.016, 0.16, 1.6], "900 K": [0.0015, 0.015, 0.15, 1.5]}, "conductivity_over_relaxation_time_by_axis_1e18_per_ohm_m_s": {"a": {"300 K": [0.0023, 0.023, 0.23, 2.3], "600 K": [0.0021, 0.021, 0.21, 2.1], "900 K": [0.0019, 0.019, 0.19, 1.9]}, "c": {"300 K": [0.001, 0.01, 0.1, 1.0], "600 K": [0.00075, 0.0075, 0.075, 0.73], "900 K": [0.00062, 0.0062, 0.062, 0.62]}}, "fermi_level_below_the_valence_band_top_eV": {"300 K": [-0.22, -0.16, -0.1, -0.03], "600 K": [-0.47, -0.35, -0.23, -0.11], "900 K": [-0.74, -0.56, -0.38, -0.2]}, "conductivity_mass_in_electron_masses": {"300 K": [15, 15, 15, 15], "600 K": [17, 17, 17, 17], "900 K": [19, 19, 19, 19]}, "seebeck_mass_in_electron_masses": {"300 K": [23, 23, 23, 22], "600 K": [16, 16, 16, 15], "900 K": [12, 12, 12, 12]}, "highest_power_factor_over_relaxation_time_1e10_W_per_m_K2_s": {"300 K": 17, "600 K": 19, "900 K": 19}, "doping_at_that_power_factor_per_cm3": {"300 K": 1e+21, "600 K": 1e+21, "900 K": 1e+21}, "seebeck_coefficient_at_that_power_factor_microvolt_per_K": {"300 K": 303, "600 K": 343, "900 K": 365}, "gap_of_these_bands_eV": 7.84}, "ground_state": {"method": "r²SCAN", "program": "dft", "energy_above_hull_meV_per_atom": 0, "magnetic_order": "none"}, "notes_on_the_results": {"notes": ["The holes are so heavy that they may hop rather than move in bands, which the calculation assumes.", "The bands are r²SCAN's, corrected by a fit to HSE06's own levels at 55 k-points. Near the edges the fit misses a point that is left out of it by about 6 meV, on average.", "The bands have a gap of 7.84 eV, against a gap of 6.39 eV in r²SCAN with spin–orbit coupling.", "Within 0.3 eV of their top, the valence bands have maxima at the zone-boundary point k = (0.5, 0, 0.5) (one valley), at Γ (one valley, 0.04 eV lower) and at Γ (one valley, 0.10 eV lower). Here k is in the reciprocal axes of the conventional cell. Valleys with a barrier of under 15 meV between them count as one.", "The highest power factor is sought among the dopings of 10¹⁷ to 10²¹ per cm³ that give the coefficient the carriers' own sign, and leave the Fermi level within 0.5 eV of the gap. At 300, 600 and 900 K it is still rising at one of those limits."], "on_the_method": {"known_error": "In our only tests with gaps over 1 eV in r²SCAN, on three oxides and TiCoSb, whose gaps reach 2.2 eV, it fell short of all 14 measured coefficients, typically by a third."}}, "run_times": {"this_property": ["r²SCAN+SOC single point with band energies, 4 runs (8 atoms, 81 k-points): from 7 s (bands at 34 k-points) to 14 s (bands at 121 k-points) on 16 vCPUs (AMD EPYC), summing to 43 s.", "r²SCAN+SOC single point with band energies (8 atoms, 81 k-points, bands at 12 k-points): 14 s on 4 vCPUs (AMD EPYC).", "Gaussian-process model of a hybrid's correction to the bands, 3 runs: 1 to 4 s each on 4 vCPUs (Intel Xeon), summing to 7 s.", "HSE06+SOC single point with band energies, 2 runs (8 atoms, 54 k-points, light settings): 59 s (bands at 19 k-points) and 64 s (bands at 24 k-points) on 16 vCPUs (AMD EPYC).", "BoltzTraP2, band interpolation and Boltzmann transport (8 atoms, 12 bands, 202 irreducible k-points): 10 s on 4 vCPUs (Intel Xeon).", "BoltzTraP2, band interpolation and search for valleys (8 atoms, 12 bands, 202 irreducible k-points): 5 s on 4 vCPUs (Intel Xeon).", "Together these used 47 vCPU-minutes."]}}